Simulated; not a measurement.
{"formula": "HfW2O8", "space_group": "P2_13", "property": "point defect", "of": {"defect": "Hf on W's site", "site": ["W", "4a", 0.8509, 0.8509, 0.8509]}, "method": {"name": "r²SCAN supercell at one k-point, searched from several starting structures in PBEsol, corrected for its size, and set against HSE06's band edges", "program": "VASP 6.6.1, with our DFT code for the band edges and the permittivity, and pydefect 0.10.1 for the correction"}, "notes": ["The band edges are HSE06's, by our DFT code, 5.4 eV apart. Aligned by the mean electrostatic potential, HSE06's valence-band top lies 0.69 eV below r²SCAN's, and its conduction-band bottom 0.42 eV above r²SCAN's, whose gap is 4.33 eV with the supercell's settings. These values leave out spin–orbit coupling, which narrows the ground state's gap by 0.07 eV. Unless it is said below, a deep level stays put while those edges move, so its depth changes by that edge's shift.", "Only the nearest neighbours are listed, so longer bonds may be left out.", "The remaining notes are on the crystal's structure and ground state.", "In a wide-gap oxide of Ti, V, Nb, Ta, Mo or W, the gap in r²SCAN is typically 0 to 15% below the measured edge of absorption, by our tests."], "caution": "Some of these results are doubtful; see the notes after them.", "values": {"stable_charges": null, "transition_levels": null}, "structure": {"cell": {"a": 9.171}, "sites": [["Hf", "4a", 0.2515, 0.2515, 0.2515], ["W", "4a", 0.5913, 0.5913, 0.5913], ["W", "4a", 0.8509, 0.8509, 0.8509], ["O", "4a", 0.4834, 0.4834, 0.4834], ["O", "4a", 0.7418, 0.7418, 0.7418], ["O", "12b", 0.038, 0.8069, 0.8178], ["O", "12b", 0.0446, 0.3028, 0.188]], "relaxed_in": "r²SCAN", "starting_structure": "a calculated one from the Materials Project"}, "ground_state": {"method": "r²SCAN", "program": "our DFT code", "energy_above_hull_meV_per_atom": 40, "magnetic_order": "none"}, "notes_on_the_results": {"notes": ["Charges from +2 to −2 were calculated, in a supercell of 88 atoms whose images lie 13.0 Å apart. There, at one mean-value k-point, away from Γ, VASP relaxed 19 defect structures with PBEsol, and then, with r²SCAN, the best at each charge that the defect held. A relaxation stops, often at its first step in the second functional, once it is predicted to gain under 4 meV more in the first or 8 meV in the second, and that gain is counted. One that runs out of steps may have up to 50 meV left. The size correction (after Kumagai and Oba) uses a static permittivity of 10.3. Of two sites it is on the one that is lowest at a charge of −2, by 0.31 eV in PBEsol. Its other charges were started only there, and on another site its levels may differ.", "The defect's levels aren't settled, since at a charge of +2 a run didn't finish or didn't settle.", "The study goes on without counting those runs of the defect, so none of the numbers below is settled. As the Fermi level rises through the gap, the defect's charge goes from +1 to −2. (+1/−2) lies 1.99 eV above the valence-band top and 3.45 eV below the conduction-band bottom. It takes more than one electron at once (negative U), and there the charge 0 lies 0.27 eV higher and −1 lies 0.03 eV higher.", "At a charge of −2, it has 4 O at 1.89 to 1.94 Å, where W had 4 O at 1.73 to 1.79 Å. At a charge of +1, with one unpaired electron and 95% of the atoms' spin on two O, it has 5 O at 1.87 to 2.27 Å, where W had 4 O at 1.73 to 1.79 Å, and lies 0.9 Å off the site, and 2 O atoms have moved 1.0 to 1.2 Å off their sites, and two O have formed a bond of 1.37 Å.", "Formation energy, not settled: 2.59 eV with the Fermi level in mid-gap (2.05 eV at the valence-band top and −2.84 eV at the conduction-band bottom), under the conditions of growth that favour the defect most, with chemical potentials, counted from the elements at 0 K, of −9.21 eV for Hf and −5.95 eV for W, in equilibrium with O₂ gas at 1000 K and 1 bar, solid HfO₂ from the Materials Project and solid WO₃ from the Materials Project. Under the conditions that favour it least, it costs 1.19 eV more. Where the energy is below zero, the defect would form until it had moved the Fermi level. These energies put the crystal 40 meV per atom above its competing phases of other formulas, so it is taken as level with them, which narrows the chemical potentials' range or fixes them.", "At a charge of +1 the defect can capture an electron from the conduction-band bottom, which frees 3.18 eV. Its luminescence isn't settled, since its levels aren't, so these numbers are only for information. The atoms then move, by 6.4 amu^½ Å in mass-weighted distance, and give 1.60 eV to phonons, so the emission peaks at 1.58 eV. Of that relaxation, 0.34 eV is the correction for the cell's size, mostly for the ions' polarisation beyond it. The motion and its forces are only those within the cell. By the forces that set off that motion, the phonons' mean energy is 67 meV, and so the Huang–Rhys factor is 24. That makes the band 0.77 eV wide at half its height in the cold, and 0.83 eV at 300 K. The two states' parabolas cross 0.39 eV up, which is the classical barrier to capture without light. Any error in HSE06's gap passes into these energies. This capture is at the level (+1/0), 2.26 eV above the valence-band top and 3.18 eV below the conduction-band bottom. That isn't among the levels above, since the state at a charge of 0 misses being stable by 0.27 eV where it comes nearest. In that state, it has 5 O at 1.90 to 2.18 Å, where W had 4 O at 1.73 to 1.79 Å, and lies 0.7 Å off the site, and 2 O atoms have moved 1.1 to 1.2 Å off their sites, and two O have formed a bond of 1.50 Å.", "At a charge of +2 at least one starting structure didn't settle, or rearranged the whole cell, and is left out. Where Hf has a partly filled d or f shell, its levels are less sure, since r²SCAN misplaces such a shell."], "on_the_method": {"known_error": "This sort of defect wasn't checked systematically, but donors' levels deeper than 0.1 eV were 0.4 eV from measured ones on average, and anion vacancies' 0.6 eV; formation energies were 0.5 eV off for Schottky and Frenkel pairs, nearly all in halides, and a like calculation of neutral oxygen vacancies was 0.8 eV off."}}, "run_times": {"this_property": ["Our DFT code, HSE06 single point with band energies (44 atoms, 2×2×2 k-mesh, bands at 1 k-point): 3.5 min on 16 vCPUs (AMD EPYC).", "Our DFT code, r²SCAN single point with band energies (44 atoms, 32 k-points, bands at 4 k-points): 16 s on 16 vCPUs (AMD EPYC).", "Our DFT code, r²SCAN DFPT Γ-point phonons, permittivity and Born charges with their ground state (44 atoms, 3×3×3 k-mesh, further k-points of its own for the field's response): 4.9 min on 16 vCPUs (AMD EPYC).", "pydefect, finite-size charge corrections, 18 runs: 2 to 3 s each on 4 vCPUs, summing to 43 s.", "Its runs, timed or not, include those on the perfect crystal, and any on an element, but not those behind its hull of competing phases."]}}